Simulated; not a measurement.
{"title": "Ligand exchange on a hydrogen-ended face, on Si(100)-(2×1), with one H on each dimer atom: SiMe₃(NEt₂) binds at Si–H and loses NEt₂ as HNEt₂", "sort": "ligand exchange on a hydrogen-ended face", "process": "Steps of this sort occur in an inhibitor's adsorption for area-selective deposition. These molecules and this surface are one of many combinations that were calculated for comparison, and need not be a working process.", "equation": "Si–H* + SiMe₃(NEt₂) → Si–SiMe₃* + HNEt₂", "notation": "A star marks what is bound to the surface. Me is methyl and NEt₂ is diethylamido.", "surface": "Si(100)-(2×1), with one H on each dimer atom", "molecules": ["SiMe₃(NEt₂), (diethylamino)trimethylsilane", "HNEt₂, diethylamine"], "series": [{"series": "on several surfaces: SiMe₃(NEt₂) binds at X–H and loses NEt₂ as HNEt₂", "what_changes": "the surface", "here": "Si(100)-(2×1), with one H on each dimer atom"}, {"series": "on Si(100)-(2×1), with one H on each dimer atom: SiMe₃L binds at Si–H and loses L as HL", "what_changes": "the ligand L", "here": "NEt₂"}, {"series": "on Si(100)-(2×1), with one H on each dimer atom: a precursor of Si binds at Si–H and loses NEt₂ as HNEt₂", "what_changes": "the rest of the precursor", "here": "SiMe₃(NEt₂)"}], "method": {"slab": "The slab was cut from the bulk crystal, with 7 atomic layers and an H-capped back. The lowest 2 layers and their H are held. The cell has r²SCAN+rVV10's own lattice constants. This is the flat monohydride, whereas a wafer that was last cleaned in HF is rougher and richer in H. For this record DFT relaxed all but the 32 held atoms of the slab's 80 (Si₅₆H₂₄), in a periodic cell of 10.87 by 10.87 Å at 90° (1.18 nm²) that is 27.5 Å high.", "dft": "Plane-wave PAW DFT in our DFT code, with a cutoff of 510 eV (around which the plane waves fade out), a 2×2 mesh of k-points shifted from Γ by 0.5 and 0.5 of a step, Gaussian smearing of 0.01 eV and a dipole correction. Each gas is one molecule in a box, at the same cutoff. Structures were converged on r²SCAN+rVV10's own forces, to 0.03 eV/Å unless a doubt says otherwise, by our optimiser, in which a learned potential only chooses the next point. Each energy is then a single point with a search for lower electronic states, magnetic ones included. The values in HSE06-D3(BJ), rev-vdW-DF2, RPBE and ωB97M-V are such single points on r²SCAN+rVV10's structures, and not those methods' own minima or saddles. RPBE has no dispersion term, so can put a state that dispersion binds, as it does a large adsorbed molecule, far too high.", "search": "Paths were searched with the potential PET-MAD (PET-MAD-S 1.6, learned from r²SCAN without spin), with D3(BJ) added. From 1 choice of reacting atoms it relaxed 212 poses with the bonds half made, tried to climb from 24 of them to saddles, and drove the bonds from 20 other starts, and found 18 paths, repeats included. A second learned potential made 131 further searches for saddles and relaxed 200 poses of the adsorbed gas. 4 of the lowest paths were then tried in DFT. The record gives one that runs downhill from the gas if there is one, and otherwise the lowest, preferring those without side reactions. Each saddle has a negative curvature in DFT, and was followed down on both sides. A lower path, or another reaction altogether, may exist. Any barrier between the gas and the path's start wasn't searched for in DFT.", "clusters": "A value “on a cluster” is the slab's in ωB97M-V, plus the named method's less ωB97M-V's on C7H29NSi5, which is cut from each structure around the reacting atoms, with H on its 8 cut bonds. A gas is its own cluster. Those runs are our DFT code's, all-electron and scalar-relativistic, with the functionals in x2c-TZVPPall with added diffuse functions, and with no counterpoise correction. CCSD(T) is on restricted Hartree–Fock orbitals, with a frozen core and frozen natural orbitals, in x2c-TZVPPall, and MP2 adds the step to x2c-QZVPPall with diffuse functions, without extrapolating. Whatever the cluster leaves out, such as most of a molecule's binding by dispersion, stays the hybrid's. As a test of the cut, the change from r²SCAN+rVV10 to ωB97M-V in the barrier differs by 0.03 eV between cluster and slab, or 2% of that value.", "zero_point_terms": "They are harmonic, from the vibrations of 12 atoms at and around the reacting bonds, with all the others held. Each is for r²SCAN+rVV10's own states, and needn't suit a method whose value is between others. None is given for a value whose free molecule isn't wholly among those atoms.", "warnings": "The optimiser's points go through the program's interface for dynamics, which can warn of a trajectory's energy whenever the search jumps to an unrelated structure. A real change of electronic state at a given structure shows against its single point, and is then listed as a doubt."}, "known_errors": ["This sort of step hasn't been checked against measurements. Where 17 of our saddles' energies from the gas were set against experiments, mostly for small molecules on silicon and metals, r²SCAN+rVV10 was off by 0.38 eV on average (70% of their mean size), and too low in 16. On the same structures the error was 0.30 eV (55%) in rev-vdW-DF2, 0.28 eV (51%) in RPBE.", "In 97 random steps of this kind, searched with one potential, a second search with twice the tries found a path more than 0.1 eV lower, or one with no barrier, in 16, where barriers averaged 0.9 eV. Three slower ones hadn't ended, and neither search can find a mechanism that wasn't among its routes.", "On our structures, mostly of non-metals, VASP's single points repeated 133 of r²SCAN+rVV10's barriers to 0.008 eV on average (1% of their mean size), and 159 reaction energies to 0.012 eV (1%). A finer k-mesh moved such values by under 0.01 eV on average (under 1%), and by 0.17 eV at most.", "Energies are electronic ones, extrapolated to no smearing, with no zero-point, thermal or entropy terms and no spin–orbit coupling. They hold for this slab and coverage, and the slab's size wasn't varied for this case."], "reacting_bonds": {"site_and_mechanism": "at a SiH bonded to three Si, with that group's own hydrogen", "bonds_to_form": ["H79–N96", "Si81–Si55"], "bonds_to_break": ["Si55–H79"], "bonds_free_to_break_or_stay": ["Si81–N96"]}, "outcome": "Two saddles were found on the path.", "values": [{"quantity": "barrier", "definition": "The energy of saddle 2 less that of the adsorbed complex. It's the path's largest rise from a minimum to a later saddle. The path itself starts 0.21 eV above the latter, and no barrier between those two was calculated.", "eV": {"r²SCAN+rVV10": 1.23, "CCSD(T) on a cluster": 1.33, "HSE06-D3(BJ)": 1.15, "rev-vdW-DF2": 1.17, "RPBE": 1.57, "ωB97M-V": 1.35}, "agreement": "The slab's 4 methods with dispersion span 0.20 eV, or 16% of r²SCAN+rVV10's value.", "zero_point_term_to_add_eV": {"r²SCAN+rVV10": 0.1}}, {"quantity": "saddle's energy from the gas", "definition": "The energy of saddle 2 less that of the reactants apart. It's negative where the saddle lies below the gas's level.", "eV": {"r²SCAN+rVV10": 0.68, "CCSD(T) on a cluster": 0.66, "HSE06-D3(BJ)": 0.45, "rev-vdW-DF2": 0.62, "RPBE": 2.01, "ωB97M-V": 0.66}, "agreement": "The slab's 4 methods with dispersion agree on the sign, and span 0.23 eV, or 34% of r²SCAN+rVV10's value. RPBE, without dispersion, has the same sign as r²SCAN+rVV10."}, {"quantity": "reverse barrier", "definition": "The energy of saddle 2 less that of the path's end. It's the largest such rise on the way back from the path's end.", "eV": {"r²SCAN+rVV10": 0.95, "CCSD(T) on a cluster": 1.02, "HSE06-D3(BJ)": 1.04, "rev-vdW-DF2": 0.95, "RPBE": 1.54, "ωB97M-V": 0.98}, "agreement": "The slab's 4 methods with dispersion span 0.09 eV, or 9% of r²SCAN+rVV10's value.", "zero_point_term_to_add_eV": {"r²SCAN+rVV10": -0.01}}, {"quantity": "largest rise", "definition": "Each method's own largest rise from one state to a later one, between the reactants and the products, among the states that it calculated. In r²SCAN+rVV10 it's from the adsorbed complex to saddle 2.", "eV": {"r²SCAN+rVV10": 1.23, "CCSD(T) on a cluster": 1.33, "HSE06-D3(BJ)": 1.15, "rev-vdW-DF2": 1.17, "RPBE": 2.01, "ωB97M-V": 1.35}, "agreement": "The slab's 4 methods with dispersion span 0.20 eV, or 16% of r²SCAN+rVV10's value.", "zero_point_term_to_add_eV": {"r²SCAN+rVV10": 0.1}}, {"quantity": "adsorption energy", "definition": "The energy of the adsorbed complex less that of the reactants apart. It's negative where the gas binds, before it reacts. Only places near the reacting sites were searched.", "eV": {"r²SCAN+rVV10": -0.55, "CCSD(T) on a cluster": -0.66, "HSE06-D3(BJ)": -0.69, "rev-vdW-DF2": -0.56, "RPBE": 0.44, "ωB97M-V": -0.69}, "agreement": "The slab's 4 methods with dispersion agree on the sign, and span 0.14 eV, or 25% of r²SCAN+rVV10's value. RPBE, without dispersion, has the opposite sign to r²SCAN+rVV10."}, {"quantity": "reaction energy", "definition": "The energy of the products apart less that of the reactants apart. It's negative where the step releases energy. The surface after was relaxed from this path's end, and may not be in its lowest form.", "eV": {"r²SCAN+rVV10": 0.05, "CCSD(T) on a cluster": 0.03, "HSE06-D3(BJ)": -0.2, "rev-vdW-DF2": -0.01, "RPBE": 0.23, "ωB97M-V": 0.07}, "agreement": "The slab's 4 methods with dispersion disagree on the sign, and span 0.27 eV. RPBE, without dispersion, has the same sign as r²SCAN+rVV10."}, {"quantity": "reaction energy before anything leaves", "definition": "The energy of the path's end less that of the reactants apart.", "eV": {"r²SCAN+rVV10": -0.27, "CCSD(T) on a cluster": -0.35, "HSE06-D3(BJ)": -0.59, "rev-vdW-DF2": -0.33, "RPBE": 0.47, "ωB97M-V": -0.32}, "agreement": "The slab's 4 methods with dispersion agree on the sign, and span 0.32 eV, or 119% of r²SCAN+rVV10's value. RPBE, without dispersion, has the opposite sign to r²SCAN+rVV10."}, {"quantity": "desorption energy of what leaves", "definition": "The energy of the products apart less that of the path's end. It includes the surface's relaxation afterwards, and no barrier to it was searched for.", "eV": {"r²SCAN+rVV10": 0.32, "CCSD(T) on a cluster": 0.38, "HSE06-D3(BJ)": 0.38, "rev-vdW-DF2": 0.33, "RPBE": -0.25, "ωB97M-V": 0.38}, "agreement": "The slab's 4 methods with dispersion agree on the sign, and span 0.06 eV, or 19% of r²SCAN+rVV10's value. RPBE, without dispersion, has the opposite sign to r²SCAN+rVV10."}], "notes": ["A separate search over sites and conformers found no product of this equation alone that lies more than 0.05 eV below this path's.", "No rate is given, since the barrier or the vibrations that were calculated don't support one.", "HSE06-D3(BJ)'s values are less sure, since the program warned of saddle 1 and saddle 2 (dispersion reference change)."], "states": {"about": "All of these are r²SCAN+rVV10's, unless a key names another method. An atom's number is its place in the cell, and a bonded neighbour is any atom within about 1.3 times the sum of the covalent radii, which at a saddle can be a mere contact. Energies count from the surface before the step, with any arriving gas far away. An imaginary wavenumber is from DFT's curvature along a direction that the optimiser's model gave, so its size is a lower limit. Stiff vibrations are the harmonic ones above 1300 cm⁻¹, of the atoms around the reacting bonds alone. Bader's charges are left out where their basins were doubtful, and on a slab with covalent bonds between like atoms, where their signs can mislead. Löwdin's are on another scale, and are too positive by the electrons that their orbitals miss, as their mean shows. A slab's gap and edges are those of the whole thin slab at its k-points, surface states and underside included, so they aren't the material's own. Those points omit Γ, so they can overstate even the slab's gap, and serve only to compare states. Where a molecule has no bound empty level, its LUMO is a state of its box. The dipole is the whole cell's, and is positive where its positive end is on top.", "in_order": [{"state": "the surface before the step", "is": "a minimum", "lengths_Å": {"Si55–H79": 1.49}, "stiff_vibrations_per_cm": [2159], "bonded_neighbours_Å": {"Si55": "H79 1.49, Si42 2.36, Si47 2.36, Si54 2.41", "H79": "Si55 1.49"}, "loewdin_charges_e": {"Si55": 0.15, "H79": -0.04, "mean of all atoms": 0.04}, "gap_eV": {"r²SCAN+rVV10": 1.69, "HSE06-D3(BJ)": 2.12}, "band_edges_from_the_vacuum_eV": {"r²SCAN+rVV10": {"highest_filled": -5.24, "lowest_empty": -3.56}, "HSE06-D3(BJ)": {"highest_filled": -5.49, "lowest_empty": -3.37}}, "dipole_e_Å": 0.04}, {"state": "the arriving gas", "is": "a molecule of SiC₇H₁₉N", "lengths_Å": {"Si81–N96": 1.73}, "bonded_neighbours_Å": {"Si81": "N96 1.73, C90 1.87, C86 1.87, C82 1.88", "N96": "C97 1.45, C95 1.46, Si81 1.73"}, "loewdin_charges_e": {"Si81": 1.32, "N96": -0.5, "mean of all atoms": 0.03}, "homo_lumo_gap_eV": {"r²SCAN+rVV10": 4.64, "HSE06-D3(BJ)": 5.0}}, {"state": "the adsorbed complex", "is": "a minimum off the path, the lowest that was found with the gas whole, which may lie at another site", "energy_eV": -0.55, "lengths_Å": {"Si81–N96": 1.73, "N96–H79": 2.53, "Si81–H79": 3.01}, "stiff_vibrations_per_cm": [2176], "bonded_neighbours_Å": {"H79": "Si55 1.49", "Si81": "N96 1.73, C90 1.87, C86 1.88, C82 1.88", "N96": "C97 1.45, C95 1.46, Si81 1.73"}, "loewdin_charges_e": {"H79": -0.05, "Si81": 1.3, "N96": -0.49, "mean of all atoms": 0.04}, "gap_eV": {"r²SCAN+rVV10": 1.49, "HSE06-D3(BJ)": 2.11}, "dipole_e_Å": 0.13}, {"state": "the path's start", "is": "a minimum", "energy_eV": -0.34, "lengths_Å": {"H79–N96": 2.64, "Si81–Si55": 4.62, "Si55–H79": 1.49, "Si81–N96": 1.75}}, {"state": "saddle 1", "is": "a saddle", "energy_eV": 0.23, "lengths_Å": {"H79–N96": 1.29, "Si81–Si55": 4.16, "Si55–H79": 1.88, "Si81–N96": 1.83}, "angles_deg": {"Si55–H79–N96": 173, "Si81–N96–H79": 106, "H79–Si55–Si81": 22, "N96–Si81–Si55": 46}, "imaginary_wavenumber_per_cm": 879, "stiff_vibrations_per_cm": [1331], "bonded_neighbours_Å": {"Si55": "H79 1.88, Si42 2.37, Si47 2.38, Si54 2.42", "H79": "N96 1.29, Si55 1.88", "Si81": "N96 1.83, C82 1.86, C86 1.86, C90 1.87", "N96": "H79 1.29, C95 1.49, C97 1.49, Si81 1.83"}, "loewdin_charges_e": {"Si55": -0.22, "H79": 0.15, "Si81": 1.29, "N96": -0.36, "mean of all atoms": 0.04}, "gap_eV": {"r²SCAN+rVV10": 1.65, "HSE06-D3(BJ)": 2.1}, "dipole_e_Å": 1.06}, {"state": "intermediate 1", "is": "a minimum", "energy_eV": 0.2, "lengths_Å": {"H79–N96": 1.13, "Si81–Si55": 4.2, "Si55–H79": 2.1, "Si81–N96": 1.85}}, {"state": "saddle 2", "is": "a saddle", "energy_eV": 0.68, "lengths_Å": {"H79–N96": 1.02, "Si81–Si55": 2.67, "Si55–H79": 2.52, "Si81–N96": 2.19}, "angles_deg": {"Si55–H79–N96": 118, "Si81–N96–H79": 102, "H79–Si55–Si81": 60, "N96–Si81–Si55": 80}, "imaginary_wavenumber_per_cm": 54, "stiff_vibrations_per_cm": [1468, 3368], "bonded_neighbours_Å": {"Si55": "Si47 2.38, Si42 2.38, Si54 2.45, Si81 2.67", "H79": "N96 1.02", "Si81": "C86 1.88, C82 1.90, C90 1.92, N96 2.19, Si55 2.67", "N96": "H79 1.02, C95 1.48, C97 1.48, Si81 2.19"}, "loewdin_charges_e": {"Si55": -0.14, "H79": 0.3, "Si81": 1.03, "N96": -0.3, "mean of all atoms": 0.03}, "gap_eV": {"r²SCAN+rVV10": 1.67, "HSE06-D3(BJ)": 2.1}, "dipole_e_Å": 0.71}, {"state": "the path's end", "is": "a minimum", "energy_eV": -0.27, "lengths_Å": {"H79–N96": 1.02, "Si81–Si55": 2.37, "Si55–H79": 4.89, "Si81–N96": 4.43}, "stiff_vibrations_per_cm": [1468, 3473], "bonded_neighbours_Å": {"Si55": "Si47 2.36, Si42 2.37, Si81 2.37, Si54 2.42", "H79": "N96 1.02", "Si81": "C90 1.87, C86 1.87, C82 1.88, Si55 2.37", "N96": "H79 1.02, C95 1.46, C97 1.46"}, "loewdin_charges_e": {"Si55": -0.04, "H79": 0.28, "Si81": 0.98, "N96": -0.41, "mean of all atoms": 0.04}, "gap_eV": {"r²SCAN+rVV10": 1.68, "HSE06-D3(BJ)": 2.11}, "dipole_e_Å": 0.32}, {"state": "the surface after the step", "is": "a minimum", "lengths_Å": {"Si81–Si55": 2.37}, "bonded_neighbours_Å": {"Si55": "Si47 2.36, Si42 2.37, Si81 2.37, Si54 2.42", "Si81": "C86 1.87, C90 1.87, C82 1.88, Si55 2.37"}, "loewdin_charges_e": {"Si55": -0.04, "Si81": 0.98, "mean of all atoms": 0.04}, "gap_eV": {"r²SCAN+rVV10": 1.68, "HSE06-D3(BJ)": 2.11}, "band_edges_from_the_vacuum_eV": {"r²SCAN+rVV10": {"highest_filled": -4.93, "lowest_empty": -3.25}, "HSE06-D3(BJ)": {"highest_filled": -5.19, "lowest_empty": -3.07}}, "dipole_e_Å": 0.24}, {"state": "the leaving gas", "is": "a molecule of C₄H₁₁N", "lengths_Å": {"H79–N96": 1.02}, "stiff_vibrations_per_cm": [1469, 3474], "bonded_neighbours_Å": {"H79": "N96 1.02", "N96": "H79 1.02, C97 1.46, C95 1.46"}, "loewdin_charges_e": {"H79": 0.29, "N96": -0.42, "mean of all atoms": 0.04}, "homo_lumo_gap_eV": {"r²SCAN+rVV10": 5.15, "HSE06-D3(BJ)": 5.58}}]}, "structures": {"about": "Positions in Å of the reacting groups and the atoms that hold them, with the vacuum along +z. The slab is periodic in its plane, so two bonded atoms may be printed a cell apart. The minima and saddles are r²SCAN+rVV10's.", "the path's start": "Si42 6.87 9.43 13.73; Si47 9.59 12.16 13.73; Si54 10.37 8.66 14.94; Si55 8.66 10.36 14.94; H79 8.30 10.70 16.34; Si81 7.44 11.98 19.09; C82 8.02 13.31 17.90; H83 8.05 12.96 16.87; H84 9.00 13.73 18.14; H85 7.30 14.13 17.95; C86 5.66 11.62 18.64; H87 5.58 11.11 17.67; H88 5.13 11.02 19.38; H89 5.12 12.57 18.55; C90 7.51 12.68 20.82; H91 7.11 11.98 21.56; H92 6.92 13.60 20.90; H93 8.53 12.92 21.13; C94 10.62 11.55 18.91; C95 9.74 10.40 19.38; N96 8.34 10.48 18.97; C97 7.65 9.23 19.25; C98 8.06 8.07 18.34; H99 11.66 11.34 19.14; H100 10.53 11.68 17.83; H101 10.36 12.49 19.39; H102 10.17 9.48 18.97; H103 9.82 10.31 20.48; H104 7.80 8.92 20.30; H105 6.58 9.38 19.12; H106 7.93 8.36 17.29; H107 9.10 7.77 18.48; H108 7.44 7.20 18.53", "saddle 1": "Si42 6.92 9.46 13.76; Si47 9.55 12.10 13.77; Si54 10.33 8.70 14.93; Si55 8.62 10.39 15.14; H79 8.32 10.56 16.99; Si81 7.32 12.08 18.72; C82 7.97 13.48 17.69; H83 8.01 13.20 16.63; H84 8.96 13.82 17.97; H85 7.28 14.32 17.77; C86 5.52 11.81 18.36; H87 5.34 11.51 17.32; H88 5.06 11.06 19.01; H89 4.98 12.75 18.51; C90 7.57 12.36 20.55; H91 7.19 11.51 21.14; H92 7.00 13.24 20.86; H93 8.61 12.52 20.82; C94 10.49 11.48 18.56; C95 9.55 10.32 18.82; N96 8.18 10.53 18.28; C97 7.31 9.34 18.52; C98 7.96 8.00 18.24; H99 11.50 11.18 18.83; H100 10.49 11.74 17.50; H101 10.23 12.37 19.13; H102 9.95 9.44 18.32; H103 9.47 10.10 19.89; H104 6.94 9.37 19.55; H105 6.44 9.45 17.86; H106 8.41 7.97 17.25; H107 8.72 7.74 18.98; H108 7.19 7.23 18.27", "saddle 2": "Si42 6.92 9.47 13.77; Si47 9.57 12.11 13.77; Si54 10.33 8.69 14.91; Si55 8.61 10.43 15.15; H79 9.15 9.13 17.24; Si81 7.70 11.28 17.51; C82 7.99 13.05 16.88; H83 7.71 13.17 15.83; H84 9.04 13.34 16.96; H85 7.40 13.75 17.48; C86 5.90 10.80 17.24; H87 5.62 10.74 16.19; H88 5.61 9.87 17.72; H89 5.30 11.60 17.70; C90 7.70 11.74 19.37; H91 7.45 10.93 20.06; H92 6.93 12.51 19.49; H93 8.64 12.19 19.71; C94 10.87 10.77 18.37; C95 9.96 9.73 18.99; N96 8.78 9.47 18.13; C97 7.87 8.42 18.65; C98 8.56 7.11 19.00; H99 11.75 10.91 19.01; H100 11.23 10.44 17.39; H101 10.38 11.73 18.25; H102 10.51 8.79 19.13; H103 9.59 10.05 19.97; H104 7.35 8.83 19.51; H105 7.13 8.25 17.87; H106 9.19 6.76 18.17; H107 9.17 7.18 19.90; H108 7.80 6.34 19.17", "the path's end": "Si42 6.89 9.45 13.76; Si47 9.59 12.14 13.73; Si54 10.36 8.68 14.96; Si55 8.65 10.39 15.02; H79 9.38 6.43 17.78; Si81 8.12 11.18 17.20; C82 8.09 13.06 17.18; H83 7.64 13.47 16.28; H84 9.10 13.47 17.27; H85 7.51 13.41 18.04; C86 6.42 10.57 17.70; H87 5.65 10.84 16.97; H88 6.40 9.49 17.83; H89 6.14 11.03 18.66; C90 9.42 10.57 18.40; H91 9.42 9.48 18.43; H92 9.21 10.96 19.40; H93 10.41 10.91 18.11; C94 11.54 7.17 19.09; C95 10.13 6.95 19.60; N96 9.16 7.09 18.52; C97 7.77 6.94 18.92; C98 7.38 5.57 19.48; H99 12.27 7.07 19.90; H100 11.79 6.44 18.32; H101 11.65 8.17 18.66; H102 10.08 5.98 20.11; H103 9.89 7.71 20.36; H104 7.55 7.72 19.66; H105 7.15 7.15 18.05; H106 7.63 4.78 18.76; H107 7.90 5.35 20.42; H108 6.31 5.52 19.68"}, "run_times": ["search for the step's paths with the learned potential PET-MAD and D3(BJ) (108 atoms): 5,749 s on 16 vCPUs (AMD EPYC).", "first guesses at the step's saddles with the learned potential PET-MAD and D3(BJ) (108 atoms): 352 s on 16 vCPUs (AMD EPYC).", "searches for saddles and their ends with a learned potential, and not DFT, 3 runs (108 atoms): 11 to 74 s each on one shared H100.", "turning groups about their bonds, with no energies: 3 s on 4 vCPUs (AMD EPYC).", "relaxations with a learned potential, and not DFT, 2 runs (92 to 108 atoms): 15 to 23 s each on one shared H100.", "checks of the proposed structures with the learned potential PET-MAD and D3(BJ), 2 runs (108 atoms): 118 to 187 s each on 8 vCPUs (AMD EPYC).", "r²SCAN+rVV10 relaxation in our DFT code, with the learned potential PET-MAD choosing the steps, 10 runs (80 to 108 atoms): 26 to 93 s each on 16 vCPUs (AMD EPYC, Intel Xeon).", "r²SCAN+rVV10 single point in our DFT code, with a search for lower electronic states, 15 runs (80 to 108 atoms): 51 to 139 s each on 16 vCPUs (AMD EPYC, Intel Xeon).", "r²SCAN+rVV10 relaxation of a molecule in our DFT code, with the learned potential PET-MAD choosing the steps, 3 runs (16 to 28 atoms): 31 to 54 s each on 8 vCPUs (AMD EPYC).", "r²SCAN+rVV10 single point of a molecule in our DFT code, with a search for lower electronic states, 3 runs (16 to 28 atoms): 54 to 66 s each on 8 vCPUs (AMD EPYC).", "r²SCAN+rVV10 search for saddles and their ends in our DFT code, with the learned potential PET-MAD choosing the steps (108 atoms): 6,208 s on 16 vCPUs (Intel Xeon).", "search for the lowest product with the learned potential PET-MAD and D3(BJ) (108 atoms): 318 s on 16 vCPUs (AMD EPYC).", "rev-vdW-DF2 single point of a molecule in our DFT code, with a search for lower electronic states, 2 runs (16 to 28 atoms): 18 to 37 s each on 8 vCPUs (AMD EPYC).", "RPBE single point of a molecule in our DFT code, with a search for lower electronic states, 2 runs (16 to 28 atoms): 15 to 17 s each on 8 vCPUs (AMD EPYC).", "HSE06-D3(BJ) single point of a molecule in our DFT code, with a search for lower electronic states (28 atoms): 11 s on one H200.", "ωB97M-V single point of a molecule in our DFT code, with a search for lower electronic states (28 atoms): 16 s on one H200.", "HSE06-D3(BJ) single point of a molecule in our DFT code, with a search for lower electronic states (16 atoms): 39 s on 8 vCPUs (AMD EPYC).", "ωB97M-V single point of a molecule in our DFT code, with a search for lower electronic states (16 atoms): 60 s on 8 vCPUs (AMD EPYC).", "rev-vdW-DF2 single point in our DFT code, with a search for lower electronic states (80 atoms): 31 s on 16 vCPUs (AMD EPYC).", "RPBE single point in our DFT code, with a search for lower electronic states (80 atoms): 25 s on 16 vCPUs (AMD EPYC).", "HSE06-D3(BJ) single point in our DFT code, with a search for lower electronic states (80 atoms): 15 s on one H200.", "ωB97M-V single point in our DFT code, with a search for lower electronic states (80 atoms): 31 s on one H200.", "rev-vdW-DF2 single points on 5 structures in our DFT code, with a search for lower electronic states (108 atoms): 306 s on 16 vCPUs (AMD EPYC).", "RPBE single points on 5 structures in our DFT code, with a search for lower electronic states (108 atoms): 226 s on 16 vCPUs (AMD EPYC).", "HSE06-D3(BJ) single points on 5 structures in our DFT code, with a search for lower electronic states (108 atoms): 65 s on one H200.", "ωB97M-V single points on 5 structures in our DFT code, with a search for lower electronic states (108 atoms): 162 s on one H200.", "r²SCAN+rVV10 force constants by finite differences in our DFT code, 6 runs (80 to 108 atoms): 223 to 787 s each on 16 vCPUs (AMD EPYC, Intel Xeon).", "r²SCAN+rVV10 force constants by finite differences in our DFT code, 2 runs (16 to 28 atoms): 77 to 452 s each on 8 vCPUs (AMD EPYC).", "single points of a molecule or a capped cluster in HSE06-D3(BJ), ωB97M-V, r²SCAN+rVV10, in a triple-zeta basis, in our DFT code, 8 runs (14 to 42 atoms): 5 to 54 s each on 8 vCPUs (AMD EPYC).", "CCSD(T) of a molecule or a capped cluster in a triple-zeta basis, with MP2 in a quadruple-zeta one, in our DFT code, 2 runs (14 to 16 atoms): 30 to 36 s each on 8 vCPUs (AMD EPYC).", "CCSD(T) of a molecule or a capped cluster in a triple-zeta basis, with MP2 in a quadruple-zeta one, in our DFT code, 2 runs (26 to 28 atoms): 269 to 290 s each on 16 vCPUs (AMD EPYC).", "CCSD(T) of a molecule or a capped cluster in a triple-zeta basis, with MP2 in a quadruple-zeta one, in our DFT code, 4 runs (42 atoms): 416 to 1,049 s each on 32 vCPUs (AMD EPYC, Intel Xeon)."]}